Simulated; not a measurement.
{"material": "P-6m2 NbN(10-10) on Im-3m Nb(100)", "family": "joints between two conductors", "design": {"substrate": "Nb", "film": "NbN P-6m2", "fit": 1}, "method": "One abrupt interface between two stoichiometric slabs in vacuum, at 0 K, with the film strained to the substrate. Indices are on the axes of each space group's standard setting. Each crystal was relaxed beforehand in r²SCAN+rVV10 in VASP. The learned potential PET-MAD ranked its faces and endings, and with D3 chose the arrangement, and but for magnetic metals and some other magnets set the film's thinning and inner displacements and each slab's far face, which DFT holds as they are. r²SCAN+rVV10 in our DFT code (PAW, 480 eV, dipole correction) relaxed up to 6 Å on each side of the interface, and the same atoms of each slab alone, for up to three pairs of endings. The values are those of the pair with the highest work of separation less the cost of its two cuts, which is the potential's less what the bare slabs gain in DFT.", "check_against_measurements": {"summary": "The works were compared with published values for 30 pairs. The 6 pairs of solid elements, whose values rest on estimated surface energies, were 0.27 J/m² off (root mean square), but the 24 of a metal on a carbide, nitride or boride, mostly measured as liquid drops and then raised by 28% (the median by which the solid metals' calculated surface energies exceed their liquids' measured surface tensions), were 1.3 J/m² too high on average, and their differences hardly beat predicting none (1.15 against 1.26 J/m²). The work functions of 41 faces, nearly all of elements, were 0.31 eV off, and 0.11 eV too low on average. Works between other compounds, and the distance, are unchecked. About a fifth of the library was added after this comparison: most of its magnets, ordered alloys and semimetals, every crystal of over 24 atoms, and those with Pr, Nd or a noble gas.", "properties": {"work of separation": {"bar": "missed, with an error in a change of 1.18 J/m², against a bar of 0.45 and 1.44 for predicting no change", "least_change_taken_as_resolved": "1.45 J/m²"}, "contact potential": {"bar": "missed, with an error in a change of 0.41 eV, against a bar of 0.30 and 0.82 for predicting no change", "least_change_taken_as_resolved": "0.45 eV"}}}, "warnings": ["Nothing tests how far the two crystals would react in time, or whether this interface could be grown. Other faces, endings or oxygen contents can give very different values."], "substrate": {"formula": "Nb", "space_group": "Im-3m", "lattice_lengths_A": [3.294, 3.294, 3.294], "face": "(100)", "cells_in_the_ending": 1, "outer_planes_before_relaxing": "Nb, Nb at 1.6 Å", "bare_work_function_eV": 3.64}, "film": {"formula": "NbN", "space_group": "P-6m2", "lattice_lengths_A": [2.948, 2.948, 2.873], "face": "(10-10)", "cells_in_the_ending": 1, "outer_planes_before_relaxing": "N, Nb at 0.9 Å, N at 2.6 Å", "on_the_relaxed_bare_face": "each element's outermost atom lies at a depth of 0.0 Å for N and 0.6 Å for Nb", "note": "The lattice lengths are the unstrained crystal's, and the bare levels the strained film's.", "bare_work_function_eV": 5.49}, "fit": "5 cells of NbN(10-10) on 4 of Nb(100), with [2-423] along [001], in 43.4 Å² and 78 atoms; the film is strained by +2.6% and −0.1% in the plane and −0.6% along its normal", "values": {"work_of_separation_J_per_m2": 3.84, "shortest_distance_across_A": 2.04, "contact_potential_eV": 1.85}, "standard_errors": {}, "definitions": {"work_of_separation_J_per_m2": "The energy to part the interface into two relaxed slabs, with the film still strained.", "shortest_distance_across_A": "The shortest distance between an atom of the substrate and one of the film.", "contact_potential_eV": "The film's work function less the substrate's, on the bare faces that join."}, "search": ["the learned potential PET-MAD, with D3's dispersion, relaxed 32 placings, and has a work of separation of 4.12 J/m² for this one", "NbN ends, before relaxing and in one cell of its face, in N, Nb at 0.9 Å, N at 2.6 Å"], "other_endings": [], "bonding": "shortest distance across 2.04 Å (N–Nb, the film's atom first); contacts within 1.17 times their covalent radii and 0.7 Å of both atoms' shortest: N–Nb 13.8 per nm² at 2.04–2.34 Å, Nb–Nb 4.6 per nm² at 2.82 Å", "structure": {"cell_A": [[6.588, 0.0, 0.0], [0.0, 6.588, 0.0], [0.0, 0.0, 35.84]], "symbols": "Nb Nb Nb Nb Nb Nb Nb Nb Nb Nb Nb Nb Nb Nb Nb Nb Nb Nb Nb Nb Nb Nb Nb Nb Nb Nb Nb Nb Nb N Nb N Nb N Nb N Nb N Nb N Nb N Nb N Nb N Nb N Nb N Nb N Nb N Nb N Nb N Nb N Nb N Nb N Nb N Nb N Nb N Nb N Nb N Nb N Nb N", "substrate_atoms": 28, "positions_from_the_learned_potential_A": [[3.29, 6.58, 6.66], [1.65, 1.64, 8.13], [0.0, 0.0, 9.79], [1.65, 1.65, 11.45], [6.55, 0.0, 13.11], [1.61, 1.59, 14.71], [6.3, 6.44, 16.49], [3.29, 3.29, 6.66], [1.65, 4.94, 8.13], [0.0, 3.29, 9.79], [1.65, 4.94, 11.45], [0.05, 3.31, 13.11], [1.69, 4.97, 14.74], [0.33, 3.49, 16.49], [6.58, 6.58, 6.66], [4.94, 1.64, 8.13], [3.29, 0.0, 9.79], [4.94, 1.65, 11.45], [3.26, 0.02, 13.09], [5.01, 1.74, 14.71], [3.25, 0.18, 16.41], [6.58, 3.29, 6.66], [4.94, 4.94, 8.13], [3.29, 3.29, 9.79], [4.94, 4.94, 11.45], [3.34, 3.3, 13.09], [4.92, 4.96, 14.74], [3.38, 3.18, 16.41], [5.94, 3.0, 29.18], [0.01, 4.98, 28.37], [0.66, 3.66, 26.68], [1.32, 5.64, 25.83], [5.94, 3.0, 24.14], [0.01, 4.98, 23.29], [0.67, 3.66, 21.59], [1.33, 5.64, 20.75], [1.98, 4.33, 19.02], [0.01, 4.98, 18.17], [3.3, 1.69, 29.18], [3.96, 3.66, 28.37], [4.62, 2.34, 26.68], [5.28, 4.32, 25.83], [3.3, 1.68, 24.14], [3.96, 3.66, 23.29], [4.62, 2.34, 21.6], [5.28, 4.32, 20.74], [5.91, 2.97, 19.07], [3.95, 3.62, 18.32], [0.67, 0.37, 29.18], [1.32, 2.34, 28.37], [1.98, 1.02, 26.68], [2.64, 3.0, 25.83], [0.67, 0.37, 24.14], [1.33, 2.34, 23.29], [1.99, 1.02, 21.6], [2.63, 3.01, 20.76], [3.3, 1.68, 19.08], [1.29, 2.44, 18.29], [4.62, 5.64, 29.18], [5.28, 1.02, 28.37], [5.94, 6.29, 26.68], [0.01, 1.68, 25.83], [4.62, 5.64, 24.14], [5.28, 1.03, 23.29], [5.94, 6.29, 21.59], [0.01, 1.68, 20.76], [0.69, 0.39, 19.06], [5.31, 0.92, 18.29], [1.98, 4.32, 29.18], [2.64, 6.3, 28.37], [3.3, 4.98, 26.68], [3.96, 0.37, 25.83], [1.98, 4.32, 24.14], [2.65, 6.3, 23.29], [3.3, 4.98, 21.59], [3.97, 0.36, 20.76], [4.63, 5.63, 19.02], [2.66, 6.34, 18.33]], "relaxed_positions_A": [[3.29, 6.58, 6.66], [1.65, 1.64, 8.13], [0.0, 0.0, 9.79], [1.65, 1.65, 11.45], [6.56, 0.0, 13.1], [1.62, 1.6, 14.69], [6.27, 6.4, 16.45], [3.29, 3.29, 6.66], [1.65, 4.94, 8.13], [0.0, 3.29, 9.79], [1.65, 4.94, 11.45], [0.03, 3.31, 13.1], [1.68, 4.95, 14.71], [0.34, 3.53, 16.45], [6.58, 6.58, 6.66], [4.94, 1.64, 8.13], [3.29, 0.0, 9.79], [4.94, 1.65, 11.45], [3.28, 0.02, 13.08], [4.98, 1.73, 14.69], [3.24, 0.18, 16.42], [6.58, 3.29, 6.66], [4.94, 4.94, 8.13], [3.29, 3.29, 9.79], [4.94, 4.94, 11.45], [3.32, 3.29, 13.07], [4.92, 4.96, 14.71], [3.38, 3.16, 16.42], [5.93, 3.0, 29.15], [0.0, 4.97, 28.34], [0.66, 3.65, 26.66], [1.32, 5.63, 25.8], [5.93, 2.99, 24.11], [0.01, 4.97, 23.26], [0.66, 3.65, 21.56], [1.32, 5.63, 20.71], [1.97, 4.32, 19.01], [0.01, 4.97, 18.15], [3.3, 1.68, 29.15], [3.96, 3.65, 28.34], [4.62, 2.33, 26.66], [5.27, 4.31, 25.8], [3.3, 1.68, 24.11], [3.96, 3.65, 23.26], [4.62, 2.33, 21.57], [5.28, 4.31, 20.71], [5.91, 2.96, 19.02], [3.93, 3.62, 18.33], [0.66, 0.36, 29.15], [1.32, 2.33, 28.34], [1.98, 1.02, 26.66], [2.64, 2.99, 25.8], [0.66, 0.36, 24.11], [1.33, 2.33, 23.26], [1.98, 1.02, 21.57], [2.63, 3.01, 20.74], [3.3, 1.67, 19.05], [1.32, 2.45, 18.26], [4.62, 5.63, 29.15], [5.27, 1.02, 28.34], [5.93, 6.29, 26.66], [0.0, 1.67, 25.8], [4.62, 5.63, 24.11], [5.28, 1.02, 23.26], [5.94, 6.29, 21.56], [0.01, 1.68, 20.72], [0.69, 0.39, 19.02], [5.28, 0.9, 18.26], [1.98, 4.31, 29.15], [2.64, 6.29, 28.34], [3.3, 4.97, 26.66], [3.96, 0.36, 25.8], [1.98, 4.31, 24.11], [2.64, 6.29, 23.26], [3.3, 4.97, 21.57], [3.97, 0.34, 20.74], [4.63, 5.62, 19.01], [2.67, 6.32, 18.33]], "largest_force_eV_per_A": 0.024}, "run_times": ["structure search with the learned potential PET-MAD and D3 (78 atoms): 154 s on 16 vCPUs (AMD EPYC).", "r²SCAN+rVV10 relaxation of a slab in our DFT code, 3 runs (28 to 78 atoms): 52 to 170 s each on 16 vCPUs (AMD EPYC).", "r²SCAN+rVV10 single point of a slab in our DFT code, 3 runs (28 to 78 atoms): 46 to 145 s each on 16 vCPUs (AMD EPYC, Intel Xeon)."]}